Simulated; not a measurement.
{"formula": "RbSbB2O6", "space_group": "Cc", "property": "elastic stiffness", "method": {"name": "r²SCAN, from the stresses under strains of about 1% with the atoms relaxed, at 0 K", "program": "dft", "known_error": "In our tests of r²SCAN on semiconductors and insulators without moments, the bulk modulus was typically 6% from the measured one (167 crystals), and the shear modulus 4%, mostly too high (57)."}, "notes": ["The constants are the independent ones, in Voigt's notation, with x along a and y in the plane of a and b.", "The first three moduli are a polycrystal's, as Hill's means of Reuss's and Voigt's bounds, and they give the sound speeds and the Debye temperature. The hydrostatic bulk modulus is a single crystal's, in the limit of zero pressure. The minimum conductivity is Cahill's estimate of what vibrations alone would carry in the same solid fully disordered, at high temperature, and isn't the crystal's.", "An elastically stable crystal can still have unstable vibrations.", "The values leave out spin–orbit coupling.", "The remaining notes are on the crystal's structure and ground state.", "The gap in r²SCAN is typically 20 to 30% too narrow, by our tests."], "caution": "Some of these results are doubtful; see the notes after them.", "values": {"bulk_modulus_GPa": 67.9, "shear_modulus_GPa": 38.0, "young_modulus_GPa": 96.1, "poisson_ratio": 0.26, "elastically_stable": true, "elastic_constants_GPa": {"C11": 84.5, "C12": 34.6, "C13": 79.7, "C22": 179, "C23": 24.7, "C33": 122, "C44": 61.2, "C55": 85.5, "C66": 39.8, "C15": 30.8, "C25": 22.1, "C35": 5.0, "C46": 30.8}, "density_g_per_cm3": 4.21, "hydrostatic_bulk_modulus_GPa": 61.9, "bulk_modulus_bounds_GPa": [61.9, 73.8], "shear_modulus_bounds_GPa": [22.2, 53.8], "universal_anisotropy_index": 7.3, "bulk_over_shear_modulus": 1.79, "young_moduli_along_x_y_z_GPa": [22.8, 163, 39.0], "linear_compressibilities_along_x_y_z_per_TPa": [13.4, 3.85, -1.09], "longitudinal_sound_speed_km_per_s": 5.31, "transverse_sound_speed_km_per_s": 3.0, "mean_sound_speed_km_per_s": 3.34, "debye_temperature_K": 425, "minimum_lattice_thermal_conductivity_W_per_m_K": 1.1}, "structure": {"cell": {"a": 11.761, "b": 7.181, "c": 7.447, "beta": 125.39}, "sites": [["Rb", "4a", 0, 0.0218, 0], ["Sb", "4a", 0.0923, 0.4862, 0.8337], ["B", "4a", 0.2928, 0.1333, 0.0046], ["B", "4a", 0.3253, 0.2067, 0.5923], ["O", "4a", 0.0939, 0.4187, 0.089], ["O", "4a", 0.1935, 0.2568, 0.8624], ["O", "4a", 0.2463, 0.0513, 0.4768], ["O", "4a", 0.2699, 0.3804, 0.5375], ["O", "4a", 0.4272, 0.1828, 0.154], ["O", "4a", 0.4633, 0.1971, 0.764]], "relaxed_in": "r²SCAN", "starting_structure": "a measured one from the Crystallography Open Database"}, "ground_state": {"method": "r²SCAN", "program": "dft", "energy_above_hull_meV_per_atom": 0, "magnetic_order": "none"}, "notes_on_the_results": {"notes": ["The crystal is so anisotropic that its polycrystal's shear modulus, and what follows from that, is only a rough guide.", "The remaining notes are on the crystal's structure and ground state.", "Learned potentials relaxed some other structures of this formula and put them higher, and DFT didn't calculate them, so one may still be lower."]}, "run_times": {"this_property": ["r²SCAN relaxation in a fixed cell for the elastic constants, 9 runs (20 atoms, 72 k-points): from 14 s (2 steps) to 47 s (6 steps) on 16 vCPUs (AMD EPYC), summing to 4.5 min."]}}